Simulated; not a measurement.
{"formula": "Na15Sn4", "space_group": "I-43d", "property": "electric field gradients and quadrupole couplings", "method": {"name": "r²SCAN", "program": "dft", "known_error": "In our tests on 74 crystals, 83 quadrupole couplings of various elements lay typically 10% from the measured ones, and within 25% four times in five, though small ones can be far off."}, "notes": ["The gradients are for atoms at rest. Vzz is the tensor's principal value of largest size. A coupling is the size of eQVzz/h, for the isotope's tabulated quadrupole moment Q (Stone, IAEA, INDC(NDS)-0833, 2021). A site's number counts its element's sites in the structure's order.", "Spin–orbit coupling is left out, which can move the gradients at and beside Sn. In our tests it moved some heavy elements' by next to nothing, and Bi's in Bi₂Se₃ by over half."], "caution": "Some of these results are doubtful; see the notes after them.", "structure": {"cell": {"a": 13.066}, "sites": [["Na", "12a", 0.375, 0, 0.25], ["Na", "48e", 0.039, 0.3755, 0.151], ["Sn", "16c", 0.2078, 0.2078, 0.2078]], "relaxed_in": "r²SCAN", "starting_structure": "a measured one from the Crystallography Open Database"}, "values": {"sites": {"Na1": {"Vzz_1e21_V_per_m2": -0.11, "asymmetry": 0.0, "Vzz_axis": "along ⟨100⟩", "isotope": "23Na", "quadrupole_coupling_size_MHz": 0.281, "highest_NQR_line_MHz": 0.141}, "Na2": {"Vzz_1e21_V_per_m2": 1.33, "asymmetry": 0.5, "Vzz_axis": "at 81° to its shortest bond (to Sn)", "isotope": "23Na", "quadrupole_coupling_size_MHz": 3.36, "highest_NQR_line_MHz": 1.75}, "Sn": {"Vzz_1e21_V_per_m2": 0.9, "asymmetry": 0.0}}}, "ground_state": {"method": "r²SCAN", "program": "dft", "energy_above_hull_meV_per_atom": 0, "magnetic_order": "none"}, "notes_on_the_results": {"notes": ["At Sn, a coarser mesh of k-points may change the gradient by up to a quarter, or by 0.04 × 10²¹ V/m² where it is small."]}, "run_times": {"this_property": ["r²SCAN single point with electric field gradients, 2 runs (38 atoms): 18 s (4×4×4 k-mesh) and 25 s (5×5×5 k-mesh) on 16 vCPUs (Intel Xeon)."]}}